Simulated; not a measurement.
{"title": "Dissociative adsorption, on bare Ir(111): Pt(MeCp)Me₃ dissociates at a C–H bond of the ring's methyl", "sort": "dissociative adsorption", "process": "Steps of this sort occur in chemical vapour and atomic layer deposition. These molecules and this surface are one of many combinations that were calculated for comparison, and need not be a working process.", "equation": "Pt(MeCp)Me₃ → C₉H₁₅Pt* + H*", "notation": "A star marks what is bound to the surface. MeCp is methylcyclopentadienyl and Me is methyl.", "surface": "bare Ir(111)", "molecules": ["Pt(MeCp)Me₃, trimethyl(methylcyclopentadienyl)platinum"], "series": [{"series": "on several surfaces: Pt(MeCp)Me₃ dissociates at a C–H bond of the ring's methyl", "what_changes": "the surface", "here": "bare Ir(111)"}], "method": {"slab": "The slab was cut from the bulk crystal, with 4 atomic layers. The lowest 2 are held at the bulk's places. The cell has r²SCAN+rVV10's own lattice constants. For this record DFT relaxed all but the 32 held atoms of the slab's 64 (Ir₆₄), in a periodic cell of 10.84 by 10.84 Å at 120° (1.02 nm²) that is 27.5 Å high.", "dft": "Plane-wave PAW DFT in our DFT code, with a cutoff of 570 eV (around which the plane waves fade out), a 3×3 mesh of k-points shifted from Γ by 0.5 and 0.5 of a step, Gaussian smearing of 0.2 eV and a dipole correction. Each gas is one molecule in a box, at the same cutoff. Structures were converged on r²SCAN+rVV10's own forces, to 0.03 eV/Å unless a doubt says otherwise, by our optimiser, in which a learned potential only chooses the next point. Each energy is then a single point with a search for lower electronic states, magnetic ones included. The values in rev-vdW-DF2 and RPBE are such single points on r²SCAN+rVV10's structures, and not those methods' own minima or saddles. RPBE has no dispersion term, so can put a state that dispersion binds, as it does a large adsorbed molecule, far too high.", "search": "Paths were searched with the potential PET-MAD (PET-MAD-S 1.6, learned from r²SCAN without spin), with D3(BJ) added. From 2 choices of reacting atoms it relaxed 224 poses with the bonds half made, tried to climb from 32 of them to saddles, and drove the bonds from 20 other starts, and found 52 paths, repeats included. The choices were of these sorts: over one Ir atom; with the molecule's H brought to an Ir atom bonded to nine Ir, and its C to an Ir atom bonded to nine Ir. A second learned potential made 169 further searches for saddles and relaxed 200 poses of the adsorbed gas. 6 of the lowest paths were then tried in DFT. The record gives one that runs downhill from the gas if there is one, and otherwise the lowest, preferring those without side reactions. Each saddle has a negative curvature in DFT, and was followed down on both sides. A lower path, or another reaction altogether, may exist. Any barrier between the gas and the path's start wasn't searched for in DFT.", "zero_point_terms": "They are harmonic, from the vibrations of 7 atoms at and around the reacting bonds, with all the others held. Each is for r²SCAN+rVV10's own states, and needn't suit a method whose value is between others. None is given for a value whose free molecule isn't wholly among those atoms.", "warnings": "The optimiser's points go through the program's interface for dynamics, which can warn of a trajectory's energy whenever the search jumps to an unrelated structure. A real change of electronic state at a given structure shows against its single point, and is then listed as a doubt."}, "known_errors": ["This sort of step missed our check against measurements. Against 10 barriers from the gas to the dissociation of H₂, CH₄ and NH₃ on elemental metals, derived from experiments, r²SCAN+rVV10 was off by 0.34 eV on average (55% of their mean size), and too low in 9. Of 24 differences over 0.3 eV between those cases, r²SCAN+rVV10 had the right sign in 24, and was off by 0.26 eV (35%) on average. Most of the references are for a rigid face, where ours relaxes. That of H₂ on Ru is on the way in from the gas, where ours is a later saddle. No precursor was checked.", "In 97 random steps of this kind, searched with one potential, a second search with twice the tries found a path more than 0.1 eV lower, or one with no barrier, in 16, where barriers averaged 0.9 eV. Three slower ones hadn't ended, and neither search can find a mechanism that wasn't among its routes.", "On our structures, mostly of non-metals, VASP's single points repeated 133 of r²SCAN+rVV10's barriers to 0.008 eV on average (1% of their mean size), and 159 reaction energies to 0.012 eV (1%). A finer k-mesh moved such values by under 0.01 eV on average (under 1%), and by 0.17 eV at most.", "Energies are electronic ones, extrapolated to no smearing, with no zero-point, thermal or entropy terms and no spin–orbit coupling. They hold for this slab and coverage, and the slab's size wasn't varied for this case."], "reacting_bonds": {"site_and_mechanism": "with the molecule's H brought to an Ir atom bonded to nine Ir, and its C to an Ir atom bonded to nine Ir (as the search began, since a pair that it drew together doesn't meet on the path)", "bonds_to_break": ["H73–C68"], "pairs_that_the_search_drew_together": ["H73–Ir52", "C68–Ir51"]}, "outcome": "One saddle was found on the path.", "values": [{"quantity": "barrier", "definition": "The energy of the saddle less that of the adsorbed complex. The path itself starts 0.10 eV above the latter, and no barrier between those two was calculated. In RPBE, another of the path's saddles or minima gives a larger value, which is the one given.", "eV": {"r²SCAN+rVV10": 0.63, "rev-vdW-DF2": 0.69, "RPBE": 1.07}, "agreement": "The slab's 2 methods with dispersion span 0.06 eV, or 10% of r²SCAN+rVV10's value.", "zero_point_term_to_add_eV": {"r²SCAN+rVV10": -0.14}}, {"quantity": "saddle's energy from the gas", "definition": "The energy of the saddle less that of the reactants apart. It's negative where the saddle lies below the gas's level.", "eV": {"r²SCAN+rVV10": -0.8, "rev-vdW-DF2": -0.39, "RPBE": 1.52}, "agreement": "The slab's 2 methods with dispersion agree on the sign, and span 0.41 eV, or 51% of r²SCAN+rVV10's value. RPBE, without dispersion, has the opposite sign to r²SCAN+rVV10."}, {"quantity": "reverse barrier", "definition": "The energy of the saddle less that of the path's end.", "eV": {"r²SCAN+rVV10": 1.03, "rev-vdW-DF2": 0.95, "RPBE": 0.89}, "agreement": "The slab's 2 methods with dispersion span 0.08 eV, or 8% of r²SCAN+rVV10's value.", "zero_point_term_to_add_eV": {"r²SCAN+rVV10": 0.0}}, {"quantity": "largest rise", "definition": "Each method's own largest rise from one state to a later one, between the reactants and the products, among the states that it calculated. In r²SCAN+rVV10 it's from the adsorbed complex to the saddle.", "eV": {"r²SCAN+rVV10": 0.63, "rev-vdW-DF2": 0.69, "RPBE": 1.52}, "agreement": "The slab's 2 methods with dispersion span 0.06 eV, or 10% of r²SCAN+rVV10's value.", "zero_point_term_to_add_eV": {"r²SCAN+rVV10": -0.14}}, {"quantity": "adsorption energy", "definition": "The energy of the adsorbed complex less that of the reactants apart. It's negative where the gas binds, before it reacts. Places near the reacting sites were searched, and DFT also began from the lowest pose of a separate search over the whole face.", "eV": {"r²SCAN+rVV10": -1.43, "rev-vdW-DF2": -1.08, "RPBE": 0.67}, "agreement": "The slab's 2 methods with dispersion agree on the sign, and span 0.35 eV, or 24% of r²SCAN+rVV10's value. RPBE, without dispersion, has the opposite sign to r²SCAN+rVV10."}, {"quantity": "reaction energy", "definition": "The energy of the path's end less that of the reactants apart. It's negative where the step releases energy. The product is the minimum in which this path ends, and may not be the lowest.", "eV": {"r²SCAN+rVV10": -1.84, "rev-vdW-DF2": -1.34, "RPBE": 0.63}, "agreement": "The slab's 2 methods with dispersion agree on the sign, and span 0.50 eV, or 27% of r²SCAN+rVV10's value. RPBE, without dispersion, has the opposite sign to r²SCAN+rVV10."}, {"quantity": "reaction energy to the lowest product found", "definition": "The same equation's energy, to the lowest product of a separate search over sites and conformers, which a learned potential proposed and DFT relaxed. No path to that product was calculated. This case's series take this value. Its route or site, before it relaxed: with the molecule's H brought to an Ir atom bonded to nine Ir, and its C to an Ir atom bonded to nine Ir. In it C68 is bonded to H74, H75, C67 and Ir51; H73 is bonded to Ir52.", "eV": {"r²SCAN+rVV10": -1.89, "rev-vdW-DF2": -1.41, "RPBE": 0.54}, "agreement": "The slab's 2 methods with dispersion agree on the sign, and span 0.48 eV, or 25% of r²SCAN+rVV10's value. RPBE, without dispersion, has the opposite sign to r²SCAN+rVV10."}], "rate_constants": {"about": "log₁₀ of rates in s⁻¹ over one saddle at one site, by harmonic transition-state theory. Each takes its method's energies, and r²SCAN+rVV10's quantum vibrations of the atoms that the zero-point terms cover, with those under 50 cm⁻¹ raised to that. The spread is that of the methods with dispersion. It isn't the whole error, since tunnelling, other paths, anharmonic motion and the other atoms' entropy are left out. None is given where a barrier is too low for the theory, or from a molecule that the method binds by under 3kT. They haven't been checked against measurements, and aren't rates of growth or etching.", "tables": [{"of": "From the adsorbed complex over the saddle. The molecule can desorb instead, so this doesn't rank gases by how readily they react. In RPBE another saddle or minimum gives a larger rise, so there the step is probably slower.", "rates": [{"celsius": 100, "log10_per_second": {"r²SCAN+rVV10": 6.0, "rev-vdW-DF2": 5.2, "RPBE": null}, "spread_in_decades": 0.8}, {"celsius": 200, "log10_per_second": {"r²SCAN+rVV10": 7.5, "rev-vdW-DF2": 6.8, "RPBE": null}, "spread_in_decades": 0.7}, {"celsius": 300, "log10_per_second": {"r²SCAN+rVV10": 8.5, "rev-vdW-DF2": 7.9, "RPBE": null}, "spread_in_decades": 0.6}, {"celsius": 400, "log10_per_second": {"r²SCAN+rVV10": 9.1, "rev-vdW-DF2": 8.7, "RPBE": null}, "spread_in_decades": 0.4}]}, {"of": "Backwards from the path's end over the saddle.", "rates": [{"celsius": 100, "log10_per_second": {"r²SCAN+rVV10": -0.9, "rev-vdW-DF2": 0.3, "RPBE": 1.1}, "spread_in_decades": 1.2}, {"celsius": 200, "log10_per_second": {"r²SCAN+rVV10": 2.2, "rev-vdW-DF2": 3.1, "RPBE": 3.7}, "spread_in_decades": 0.9}, {"celsius": 300, "log10_per_second": {"r²SCAN+rVV10": 4.2, "rev-vdW-DF2": 4.9, "RPBE": 5.4}, "spread_in_decades": 0.7}, {"celsius": 400, "log10_per_second": {"r²SCAN+rVV10": 5.6, "rev-vdW-DF2": 6.2, "RPBE": 6.6}, "spread_in_decades": 0.6}]}]}, "states": {"about": "All of these are r²SCAN+rVV10's, unless a key names another method. An atom's number is its place in the cell, and a bonded neighbour is any atom within about 1.3 times the sum of the covalent radii, which at a saddle can be a mere contact. Energies count from the surface before the step, with any arriving gas far away. An imaginary wavenumber is from DFT's curvature along a direction that the optimiser's model gave, so its size is a lower limit. Stiff vibrations are the harmonic ones above 1300 cm⁻¹, of the atoms around the reacting bonds alone. Where a molecule has no bound empty level, its LUMO is a state of its box. A d band's centre is taken from 10 eV below the Fermi level to 5 eV above. The dipole is the whole cell's, and is positive where its positive end is on top.", "in_order": [{"state": "the surface before the step", "is": "a minimum", "bonded_neighbours_Å": {"Ir51": "9 Ir at 2.68 to 2.71", "Ir52": "9 Ir at 2.68 to 2.71"}, "bader_charges_e": {"Ir51": -0.07, "Ir52": -0.07}, "work_function_eV": 5.63, "d_band_centres_from_the_fermi_level_eV": {"Ir51": -2.39, "Ir52": -2.39}, "dipole_e_Å": 0.01}, {"state": "the arriving gas", "is": "a molecule of PtC₉H₁₆", "lengths_Å": {"H73–C68": 1.09}, "stiff_vibrations_per_cm": [1330, 1405, 1480, 1483, 3030, 3089, 3114], "bonded_neighbours_Å": {"C68": "H73 1.09, H74 1.09, H75 1.09, C67 1.49", "H73": "C68 1.09"}, "bader_charges_e": {"C68": 0.06, "H73": 0.01}, "homo_lumo_gap_eV": {"r²SCAN+rVV10": 4.37}}, {"state": "the adsorbed complex", "is": "a minimum off the path, the lowest that was found with the gas whole, which may lie at another site", "energy_eV": -1.43, "lengths_Å": {"H73–C68": 1.09, "C70–Ir64": 2.13, "C71–Ir61": 2.15}, "stiff_vibrations_per_cm": [1306, 1384, 1453, 1464, 2923, 3056, 3111], "bonded_neighbours_Å": {"Ir61": "C71 2.15, 9 Ir at 2.68 to 2.80", "Ir64": "C70 2.13, 9 Ir at 2.72 to 2.75", "C68": "H73 1.09, H75 1.09, H74 1.10, C67 1.49", "C70": "H77 1.11, C71 1.52, C69 1.52, Ir64 2.13, Pt65 2.50", "C71": "H78 1.09, C66 1.48, C70 1.52, Ir61 2.15", "H73": "C68 1.09"}, "bader_charges_e": {"Ir61": 0.05, "Ir64": 0.04, "C68": 0.04, "C70": -0.18, "C71": -0.09, "H73": 0.01, "sum over the atoms from the gas": 0.08}, "work_function_eV": 3.69, "dipole_e_Å": 1.1, "other_bonds_since_the_reactants": "Ir49–C69, Ir61–C71 and Ir64–C70 formed"}, {"state": "the path's start", "is": "a minimum", "energy_eV": -1.34, "lengths_Å": {"H73–C68": 1.1, "H73–Ir52": 3.85, "C68–Ir51": 3.72}, "stiff_vibrations_per_cm": [1324, 1396, 1456, 1471, 2950, 3060, 3115], "bonded_neighbours_Å": {"Ir51": "9 Ir at 2.68 to 2.71", "Ir52": "9 Ir at 2.66 to 2.74", "C68": "H75 1.09, H74 1.09, H73 1.10, C67 1.48", "H73": "C68 1.10"}, "bader_charges_e": {"Ir51": -0.1, "Ir52": -0.07, "C68": 0.04, "H73": 0.04, "sum over the atoms from the gas": 0.27}, "work_function_eV": 4.02, "dipole_e_Å": 0.92, "other_bonds_since_the_reactants": "Ir53–C71 formed"}, {"state": "the saddle", "is": "a saddle", "energy_eV": -0.8, "lengths_Å": {"H73–C68": 1.36, "H73–Ir52": 3.54, "C68–Ir51": 2.32}, "imaginary_wavenumber_per_cm": 620, "stiff_vibrations_per_cm": [1451, 1911, 3020, 3137], "bonded_neighbours_Å": {"Ir51": "H73 1.68, C68 2.32, 9 Ir at 2.72 to 2.77", "Ir52": "C69 2.38, 9 Ir at 2.68 to 2.79", "C68": "H75 1.09, H74 1.10, H73 1.36, C67 1.46, Ir51 2.32", "H73": "C68 1.36, Ir51 1.68"}, "bader_charges_e": {"Ir51": 0.0, "Ir52": -0.01, "C68": -0.09, "H73": 0.07, "sum over the atoms from the gas": 0.25}, "work_function_eV": 3.63, "dipole_e_Å": 1.13, "other_bonds_since_the_reactants": "Ir52–C69 and Ir56–C66 formed"}, {"state": "the path's end", "is": "a minimum", "energy_eV": -1.84, "lengths_Å": {"H73–C68": 3.47, "H73–Ir52": 5.68, "C68–Ir51": 2.12}, "stiff_vibrations_per_cm": [1463, 3060, 3131], "bonded_neighbours_Å": {"Ir51": "C68 2.12, 9 Ir at 2.71 to 2.76", "Ir52": "C69 2.29, 9 Ir at 2.68 to 2.79", "C68": "H75 1.09, H74 1.09, C67 1.45, Ir51 2.12", "H73": "Ir61 1.88, Ir50 1.89, Ir62 1.89"}, "bader_charges_e": {"Ir51": 0.07, "Ir52": 0.02, "C68": -0.07, "H73": -0.17, "sum over the atoms from the gas": -0.07}, "work_function_eV": 3.67, "dipole_e_Å": 1.11, "other_bonds_since_the_reactants": "Ir50–H73, Ir52–C69, Ir56–C66, Ir61–H73 and Ir62–H73 formed"}]}, "structures": {"about": "Positions in Å of the reacting groups and the atoms that hold them, with the vacuum along +z. The slab is periodic in its plane, so two bonded atoms may be printed a cell apart. The minima and saddles are r²SCAN+rVV10's.", "the path's start": "Ir50 4.07 -0.78 12.57; Ir51 2.71 1.56 12.57; Ir52 1.34 3.89 12.56; Ir53 2.72 6.25 12.66; Ir56 4.08 3.90 12.57; Ir61 8.13 6.26 12.57; Ir62 1.36 -0.78 12.57; Pt65 2.55 5.61 17.33; C66 3.69 5.02 15.36; C67 2.92 3.91 15.74; C68 3.41 2.55 16.08; C69 1.53 4.29 15.66; C70 1.46 5.64 15.27; C71 2.80 6.12 14.95; H72 4.77 5.07 15.34; H73 3.20 1.86 15.25; H74 2.91 2.16 16.97; H75 4.49 2.54 16.24; H76 0.69 3.64 15.86; H77 0.55 6.24 15.19; H78 3.08 7.16 15.05; C79 2.53 4.38 18.97; H80 3.40 3.73 18.90; H81 1.61 3.80 18.92; H82 2.56 4.95 19.89; C83 1.23 6.81 18.35; H84 0.24 6.35 18.31; H85 1.21 7.78 17.85; H86 1.52 6.95 19.40; C87 4.06 6.59 18.32; H88 4.35 7.44 17.69; H89 3.75 6.95 19.30; H90 4.91 5.92 18.43", "the saddle": "Ir50 4.09 -0.80 12.56; Ir51 2.71 1.54 12.68; Ir52 1.32 3.93 12.61; Ir53 2.71 6.29 12.56; Ir56 4.10 3.93 12.62; Ir61 8.13 6.26 12.56; Ir62 1.34 -0.81 12.57; Pt65 2.73 4.31 17.14; C66 3.89 4.03 14.95; C67 2.72 3.17 14.95; C68 2.75 1.71 14.99; C69 1.54 4.01 14.98; C70 2.00 5.37 15.24; C71 3.41 5.39 15.22; H72 4.89 3.69 15.18; H73 2.19 0.84 14.11; H74 1.97 1.32 15.66; H75 3.72 1.30 15.27; H76 0.54 3.65 15.20; H77 1.35 6.23 15.34; H78 4.04 6.26 15.31; C79 2.76 2.65 18.35; H80 3.61 2.03 18.05; H81 1.83 2.09 18.19; H82 2.85 2.89 19.41; C83 1.33 5.08 18.41; H84 0.36 4.69 18.08; H85 1.35 6.16 18.33; H86 1.51 4.77 19.44; C87 4.14 5.12 18.39; H88 4.13 6.20 18.25; H89 3.94 4.87 19.43; H90 5.10 4.71 18.09", "the path's end": "Ir50 4.11 -0.77 12.59; Ir51 2.71 1.54 12.64; Ir52 1.32 3.93 12.63; Ir53 2.71 6.30 12.56; Ir56 4.10 3.93 12.63; Ir61 8.13 6.23 12.59; Ir62 1.31 -0.78 12.59; Pt65 2.71 4.20 17.11; C66 3.89 4.00 14.91; C67 2.71 3.14 14.86; C68 2.71 1.70 14.76; C69 1.54 4.01 14.91; C70 2.01 5.35 15.24; C71 3.42 5.35 15.24; H72 4.88 3.63 15.18; H73 2.71 -1.57 13.59; H74 1.80 1.23 15.16; H75 3.61 1.23 15.15; H76 0.55 3.65 15.17; H77 1.38 6.22 15.37; H78 4.06 6.21 15.37; C79 2.73 2.49 18.24; H80 3.61 1.91 17.96; H81 1.83 1.92 18.00; H82 2.76 2.68 19.32; C83 1.29 4.92 18.38; H84 0.33 4.57 18.01; H85 1.33 6.01 18.35; H86 1.45 4.57 19.40; C87 4.12 4.94 18.39; H88 4.12 6.03 18.30; H89 3.90 4.66 19.42; H90 5.08 4.53 18.08"}, "run_times": ["search for the step's paths with the learned potential PET-MAD and D3(BJ) (90 atoms): 1,212 s on 16 vCPUs (Intel Xeon).", "first guesses at the step's saddles with the learned potential PET-MAD and D3(BJ) (90 atoms): 274 s on 16 vCPUs (AMD EPYC).", "searches for saddles and their ends with a learned potential, and not DFT, 3 runs (90 atoms): 10 to 124 s each on one shared H100.", "turning groups about their bonds, with no energies: 2 s on 4 vCPUs (AMD EPYC).", "relaxations with a learned potential, and not DFT, 2 runs (90 atoms): 22 to 35 s each on one shared H100.", "checks of the proposed structures with the learned potential PET-MAD and D3(BJ), 2 runs (90 atoms): 19 to 97 s each on 8 vCPUs (AMD EPYC).", "r²SCAN+rVV10 relaxation in our DFT code, with the learned potential PET-MAD choosing the steps, 10 runs (64 to 90 atoms): 152 to 2,887 s each on 16 vCPUs (AMD EPYC, AMD EPYC 9755, Intel Xeon).", "r²SCAN+rVV10 single point in our DFT code, with a search for lower electronic states, 13 runs (64 to 90 atoms): 736 to 4,453 s each on 16 vCPUs (AMD EPYC, AMD EPYC 9755, Intel Xeon, Intel Xeon 6975P-C).", "r²SCAN+rVV10 relaxation of a molecule in our DFT code, with the learned potential PET-MAD choosing the steps (26 atoms): 58 s on 8 vCPUs (AMD EPYC).", "r²SCAN+rVV10 single point of a molecule in our DFT code, with a search for lower electronic states (26 atoms): 50 s on 8 vCPUs (AMD EPYC).", "r²SCAN+rVV10 search for saddles and their ends in our DFT code, with the learned potential PET-MAD choosing the steps (90 atoms): 4,807 s on 16 vCPUs (AMD EPYC).", "search for the lowest product with the learned potential PET-MAD and D3(BJ) (90 atoms): 630 s on 16 vCPUs (AMD EPYC).", "rev-vdW-DF2 single point in our DFT code, with a search for lower electronic states, 2 runs (64 to 90 atoms): 443 to 865 s each on 16 vCPUs (AMD EPYC, Intel Xeon).", "RPBE single point in our DFT code, with a search for lower electronic states, 2 runs (64 to 90 atoms): 446 to 788 s each on 16 vCPUs (AMD EPYC, Intel Xeon 6975P-C).", "rev-vdW-DF2 single point of a molecule in our DFT code, with a search for lower electronic states (26 atoms): 46 s on 8 vCPUs (AMD EPYC).", "RPBE single point of a molecule in our DFT code, with a search for lower electronic states (26 atoms): 22 s on 8 vCPUs (AMD EPYC).", "rev-vdW-DF2 single points on 4 structures in our DFT code, with a search for lower electronic states (90 atoms): 4,156 s on 16 vCPUs (AMD EPYC 9755).", "RPBE single points on 4 structures in our DFT code, with a search for lower electronic states (90 atoms): 4,400 s on 16 vCPUs (AMD EPYC 9755).", "r²SCAN+rVV10 force constants by finite differences in our DFT code, 5 runs (64 to 90 atoms): 335 to 4,006 s each on 16 vCPUs (AMD EPYC, AMD EPYC 9755, Intel Xeon).", "r²SCAN+rVV10 force constants by finite differences in our DFT code (26 atoms): 561 s on 8 vCPUs (Intel Xeon).", "search for paths from the adsorbed complex with the learned potential PET-MAD and D3(BJ) (90 atoms): 2,182 s on 8 vCPUs (AMD EPYC 9755).", "r²SCAN+rVV10 search for a saddle in our DFT code, with the learned potential PET-MAD choosing the steps, 2 runs (90 atoms): 966 to 1,065 s each on 16 vCPUs (AMD EPYC 9755)."]}